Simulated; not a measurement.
{"formula": "GeSe2", "space_group": "I-42d", "property": "a dopant's or impurity's charge states, levels and formation energy", "of": {"defect": "Zr on Ge's site"}, "series": ["Guests on Ge's site in GeSe2 (I-42d)", "Zr on Ge's site in different crystals"], "results": {"r²SCAN+rVV10": {"method": {"name": "r²SCAN+rVV10 supercell at one k-point, searched from several starting structures in PBEsol, corrected for its size, and set against HSE06's band edges, with the energies of the states that are stable or nearly so from a larger supercell of 96 atoms", "program": "VASP 6.6.1 for the supercells and the alignment of the band edges, and our DFT code for the host's permittivities, gap in HSE06 and competing phases, with our own scripts for the search, the relaxations and the size correction", "known_error": "As it's run here, against 33 measured levels of 4d and 5d metals on a site (21 in Si or Ge), this method was 0.18 eV off on average, or 14% of the gap (35% at worst), and mostly too high, where guessing mid-gap is 26% off. Any that it didn't find in the gap (5) count as at its edge. That passed our mark. The tests of the method as it's run here weren't blind: the calculation, and our rules for which values count, were refined after results on those cases had been seen, though nothing was fitted to them. Formation energies were checked only for 8 interstitial 3d metals in Si, and were 0.43 eV (16%) from measured ones on average, and mostly too low.", "formation_energies": "They are VASP's, all shifted by under 0.01 eV, which is our DFT code's difference from it on single points at a charge of 0, each with its own elements. That is because VASP's PAW files here are lighter."}, "values": {"host_band_gap_in_HSE06_eV": 2.38, "stable_charges": [0, -2], "further_charges_may_be_stable": true, "transition_levels": [{"charges": "0/-2", "above_valence_band_eV": 1.73, "below_conduction_band_eV": 0.65}], "formation_energy_with_fermi_level_at_valence_band_top_eV": {"+2": 1.68, "0": 1.49, "-1": 3.38, "-2": 4.94, "-3": 7.48}, "formation_energy_with_fermi_level_in_mid_gap_eV": 1.49, "growth_for_these_energies": {"favours_the_defect": "most", "chemical_potentials_from_elements_at_0_K_eV": {"Zr": -4.19}, "in_equilibrium_with": ["solid ZrSe₂ from the Materials Project"]}}, "bader_charges": {"method": "Bader's partition of r²SCAN+rVV10's density in our DFT code, on VASP's structures and spins, in units of e. They are usually much smaller than formal charges.", "by_the_cell's_charge": {"0": {"guest": 1.95, "atom_that_it_replaces": 1.01, "nearest_neighbours": [{"element": "Se", "count": 4, "mean_charge": -0.74, "in_the_perfect_crystal": -0.5}]}, "−2": {"guest": 1.95, "atom_that_it_replaces": 1.01, "nearest_neighbours": [{"element": "Se", "count": 5, "mean_charge": -0.74, "in_the_perfect_crystal": -0.5}]}}}, "second_code": {"method": "Our DFT code repeated the stable states in r²SCAN+rVV10 as single points on VASP's structures and spins, with its own PAW files and its own energies of the elements. It then searched each for a lower electronic state, with the spin free and the atoms held. The structures, the band edges, any change in a larger supercell and any hydrogen-like estimate are taken from the first calculation, so those aren't checked.", "levels_above_valence_band": {"(0/−2)": {"VASP_eV": 1.73, "dft_eV": 1.72, "difference_as_percent_of_the_gap": -0.3}}, "formation_energy_from_the_elements_in_mid_gap": {"VASP_eV": -2.32, "dft_eV": -2.32, "difference_as_percent": 0.0}, "search_by_charge": {"0": "It found no state more than 0.05 eV lower.", "−2": "It found no state more than 0.05 eV lower."}}}, "HSE06": {"method": {"name": "HSE06 supercell at one k-point, with the atoms relaxed from where r²SCAN+rVV10 left them after a search in PBEsol, and corrected for its size, with r²SCAN+rVV10's changes of energy in a larger supercell of 96 atoms", "program": "Our DFT code, after the semilocal runs in VASP 6.6.1, with our own scripts for the search, the relaxations and the size correction", "known_error": "As it's run here, against 33 measured levels of 4d and 5d metals on a site (21 in Si or Ge), this method was 0.12 eV off on average, or 10% of the gap (32% at worst), and mostly too high, where guessing mid-gap is 26% off. Any that it didn't find in the gap (6) count as at its edge. That passed our mark. The tests of the method as it's run here weren't blind: the calculation, and our rules for which values count, were refined after results on those cases had been seen, though nothing was fitted to them."}, "values": {"host_band_gap_eV": 2.45, "stable_charges": [0, -2], "further_charges_may_be_stable": true, "transition_levels": [{"charges": "0/-2", "above_valence_band_eV": 1.81, "below_conduction_band_eV": 0.63}]}}, "DD-RSH-CAM": {"method": {"name": "DD-RSH-CAM supercell at one k-point, with the atoms relaxed from where r²SCAN+rVV10 left them after a search in PBEsol, and corrected for its size, with r²SCAN+rVV10's changes of energy in a larger supercell of 96 atoms", "program": "Our DFT code, after the semilocal runs in VASP 6.6.1, with our own scripts for the search, the relaxations and the size correction", "known_error": "As it's run here, against 31 measured levels of 4d and 5d metals on a site (21 in Si or Ge), this method was 0.17 eV off on average, or 13% of the gap (32% at worst), and mostly too high, where guessing mid-gap is 25% off. Any that it didn't find in the gap (6) count as at its edge. That passed our mark. It gave no value for 2 more. The tests of the method as it's run here weren't blind: the calculation, and our rules for which values count, were refined after results on those cases had been seen, though nothing was fitted to them."}, "values": {"host_band_gap_eV": 2.85, "stable_charges": [2, 0, -2], "further_charges_may_be_stable": true, "transition_levels": [{"charges": "+2/0", "above_valence_band_eV": 0.15, "below_conduction_band_eV": 2.71}, {"charges": "0/-2", "above_valence_band_eV": 2.07, "below_conduction_band_eV": 0.78}]}}}, "formation_energy_from_the_elements_in_mid_gap": {"about": "The guest comes from its element at 0 K, and any atom that it replaces returns to its own, so no compound limits their chemical potentials. The Fermi level is in the middle of HSE06's gap, and each method has its own lowest charge there. The elements have r²SCAN's structures and magnetic orders in each method, but for weak moments and moves worth under 0.05 eV, and any change that r²SCAN found in a larger supercell is added in each. Unless it's noted otherwise, the r²SCAN and rev-vdW-DF2 values are VASP's, shifted by our DFT code's difference from it on single points in r²SCAN. The HSE06 value comes from the same code and supercells as its levels, with no dispersion forces. The rev-vdW-DF2 value comes from single points in VASP on r²SCAN's structures and spins, at each charge within 0.5 eV of the lowest in r²SCAN. HSE06's and rev-vdW-DF2's formation energies haven't been checked against measurements. HSE06's value rests on elemental Zr, and a hybrid is poorly suited to a metal with partly filled d bands.", "r²SCAN+rVV10": {"program": "VASP, shifted towards our DFT code", "charge": 0, "energy_eV": -2.32}, "HSE06": {"program": "our DFT code", "charge": 0, "energy_eV": -2.19, "by_charge_with_fermi_level_at_valence_band_top_eV": {"0": -2.19, "−2": 1.44}}, "rev-vdW-DF2": {"program": "VASP, shifted towards our DFT code", "charge": 0, "energy_eV": -1.99}, "agreement": {"on_the_sign": "they agree", "spread_eV": 0.33, "spread_as_percent_of_the_mean_size": 15}}, "explaining_quantities": {"about": "These are for the first supercell, and the charges that came out stable, except those whose energy is only an estimate. Each functional relaxes from the last one's structure, and stops once it's predicted to gain under 8 meV more (16 in r²SCAN, after its first step), so distances may be a few hundredths of an Å off its own minimum, or still the last one's. One k-point can split bonds that should be equal, by as much as 6% for a soft centre in a narrow gap, and so a splitting of that size doesn't show a real distortion. A guest's move off its site may be false too. Orbitals are Kohn–Sham ones at the supercell's one k-point, which misses the band edges, and count from that functional's own valence-band top with no correction for the cell's charge, so they aren't transition levels. The nearest atoms needn't all be bonded.", "host_band_edges_on_r²SCAN+rVV10's_structure_with_the_mean_potentials_aligned": {"r²SCAN+rVV10": {"valence_band_top_eV": 0.0, "conduction_band_bottom_eV": 1.8}, "HSE06": {"valence_band_top_eV": -0.28, "conduction_band_bottom_eV": 2.09}}, "host_static_permittivity_in_r²SCAN_principal_values": [9.4, 9.4, 10.5], "r²SCAN+rVV10": {"moments_and_shares": "within VASP's atomic spheres", "nearest_atoms_of_the_replaced_atom_Å": {"Se": [2.37, 2.37, 2.37, 2.37]}, "by_charge": {"0": {"nearest_atoms_Å": {"Se": [2.56, 2.56, 2.56, 2.56]}, "guest_off_its_site_Å": 0.02, "largest_move_of_a_host_atom_Å": 0.21, "the_cell's_moment_μB": 0, "highest_filled_orbital": {"eV": -0.15, "percent_on_the_guest": 1}, "lowest_empty_orbital": {"eV": 1.63, "percent_on_the_guest": 41}}, "-2": {"nearest_atoms_Å": {"Se": [2.58, 2.6, 2.62, 2.64, 2.72]}, "guest_off_its_site_Å": 0.45, "largest_move_of_a_host_atom_Å": 1.1, "the_cell's_moment_μB": 0, "highest_filled_orbital": {"eV": 0.44, "percent_on_the_guest": 3}, "lowest_empty_orbital": {"eV": 1.75, "percent_on_the_guest": 34}}}}, "HSE06": {"moments_and_shares": "Hirshfeld's and Voronoi's, in our DFT code", "nearest_atoms_of_the_replaced_atom_Å": {"Se": [2.36, 2.36, 2.36, 2.36]}, "by_charge": {"0": {"nearest_atoms_Å": {"Se": [2.54, 2.54, 2.54, 2.54]}, "guest_off_its_site_Å": 0.02, "largest_move_of_a_host_atom_Å": 0.22, "the_cell's_moment_μB": 0, "highest_filled_orbital": {"eV": -0.17, "percent_on_the_guest": 1}, "lowest_empty_orbital": {"eV": 2.22, "percent_on_the_guest": 34}}, "-2": {"nearest_atoms_Å": {"Se": [2.57, 2.58, 2.61, 2.62, 2.68]}, "guest_off_its_site_Å": 0.44, "largest_move_of_a_host_atom_Å": 1.15, "the_cell's_moment_μB": 0, "highest_filled_orbital": {"eV": 0.54, "percent_on_the_guest": 3}, "lowest_empty_orbital": {"eV": 2.37, "percent_on_the_guest": 27}}}}, "DD-RSH-CAM": {"moments_and_shares": "Hirshfeld's and Voronoi's, in our DFT code", "nearest_atoms_of_the_replaced_atom_Å": {"Se": [2.36, 2.36, 2.36, 2.36]}, "by_charge": {"+2": {"nearest_atoms_Å": {"Se": [2.55, 2.56, 2.69, 2.7, 2.91, 2.93]}, "guest_off_its_site_Å": 1.88, "largest_move_of_a_host_atom_Å": 0.95, "the_cell's_moment_μB": 0, "highest_filled_orbital": {"eV": -0.05, "percent_on_the_guest": 2}, "lowest_empty_orbital": {"eV": 2.36, "percent_on_the_guest": 18}}, "0": {"nearest_atoms_Å": {"Se": [2.52, 2.53, 2.53, 2.53]}, "guest_off_its_site_Å": 0.02, "largest_move_of_a_host_atom_Å": 0.2, "the_cell's_moment_μB": 0, "highest_filled_orbital": {"eV": -0.17, "percent_on_the_guest": 1}, "lowest_empty_orbital": {"eV": 2.61, "percent_on_the_guest": 34}}, "-2": {"nearest_atoms_Å": {"Se": [2.57, 2.58, 2.61, 2.61, 2.66]}, "guest_off_its_site_Å": 0.44, "largest_move_of_a_host_atom_Å": 1.16, "the_cell's_moment_μB": 0, "highest_filled_orbital": {"eV": 0.62, "percent_on_the_guest": 3}, "lowest_empty_orbital": {"eV": 2.77, "percent_on_the_guest": 28}}}}}, "structure": {"host": {"relaxed_in": "r²SCAN+rVV10", "relaxed_by": "our DFT code", "cell": {"a": 5.793, "c": 9.642}, "sites": [["Ge", "4a", 0, 0, 0], ["Se", "8d", 0.2477, 0.25, 0.125]], "starting_structure": "a calculated one from the Materials Project"}, "defect_in_r²SCAN+rVV10": {"supercell_vectors_Å": [[-11.586, 0.0, 0.0], [0.0, -11.586, 0.0], [-5.793, -5.793, 9.642]], "the_16_nearest_atoms_from_the_guest_by_charge_Å": {"0": [["Se", 1.63, -1.54, -1.23], ["Se", -1.58, -1.61, 1.21], ["Se", -1.58, 1.57, -1.26], ["Se", 1.55, 1.63, 1.22], ["Ge", -0.08, -2.97, 2.42], ["Ge", 0.05, 2.98, 2.43], ["Ge", -2.96, 0.09, -2.45], ["Ge", 2.97, -0.04, -2.46], ["Se", 1.39, -1.46, 3.52], ["Se", -1.39, 1.47, 3.56], ["Se", -1.48, -1.38, -3.58], ["Se", 1.47, 1.41, -3.58], ["Se", 1.4, -4.36, 1.2], ["Se", -4.36, -1.4, -1.24], ["Se", -1.42, 4.37, 1.2], ["Se", 4.37, -1.43, 1.21]], "-2": [["Se", -1.43, -1.46, 1.58], ["Se", -1.74, 1.9, -0.35], ["Se", 2.06, -1.51, -0.58], ["Se", 1.55, 1.59, 1.42], ["Se", -0.73, -0.74, -2.52], ["Ge", -2.66, 0.41, -1.89], ["Ge", 3.18, -0.03, -1.99], ["Se", 1.64, 1.44, -3.09], ["Ge", 0.06, -2.84, 2.75], ["Ge", 0.25, 3.01, 2.76], ["Se", 1.59, -1.39, 3.83], ["Se", -1.27, 1.55, 3.9], ["Se", -4.14, -1.25, -0.95], ["Se", -1.39, -4.31, -0.93], ["Se", 1.51, -4.26, 1.52], ["Se", 1.56, 4.45, -0.87]]}}}, "notes": {"on all the methods": ["Charges from +2 to −3 were calculated, in a supercell of 48 atoms whose images lie 11.6 Å apart. There, at one mean-value k-point, away from Γ, VASP relaxed 89 defect structures with PBEsol, and then, with r²SCAN+rVV10, the best at each charge that the defect held. A relaxation stops, often at its first step in the second functional, once it is predicted to gain under 4 meV more in the first or 8 meV in the second (16 after its first step), and that gain is counted. One that runs out of steps may have up to 50 meV left. The size correction (after Kumagai and Oba) uses a static permittivity of 9.4 to 10.5 by axis. Of the structures in PBEsol, 52 began from random distortions, at charges of +2, 0, −1, −2 and −3, and eleven of these came to no usable end. Where PBEsol left other forms near the best there, the lowest few were relaxed in r²SCAN+rVV10 too. Last, six in PBEsol began from the best structure of a nearby charge. That stage, with its finds carried to nearby charges, lowered the first supercell's own state by 0.05 eV at −2 and 0.22 eV at −3. Since the first supercell's size can decide between close structures, one more of them, at a charge of −2, was relaxed in r²SCAN+rVV10 in a larger one too. No clearly lower state came of that.", "An electron that might trap itself beside it wasn't sought.", "Only the nearest neighbours are listed, so longer bonds may be left out.", "Every value leaves out spin–orbit coupling, which in r²SCAN+rVV10 narrows the host's gap by 0.06 eV (4%).", "The host was relaxed with its symmetry kept. On a coarser k-mesh that both codes took, VASP's gap with the supercell's PAW files differs from our DFT code's in HSE06 by +0.000 eV (+0.0%), and in DD-RSH-CAM by −0.019 eV (−0.7%).", "DD-RSH-CAM's share of exact exchange comes from the electronic permittivity in r²SCAN, and wasn't made self-consistent. Fitted to the screening in the random-phase approximation on r²SCAN's bands, its inverse range is 1.19 Å⁻¹.", "The search can still miss a lower structure. In 91 settled defects of a random sample, twelve further random starting structures at each charge that they held lowered the least energy at some Fermi level by over 0.1 eV in 11, in r²SCAN's first supercell. The median of those falls was 0.4 eV (17% of the gap), and the largest 1.9 eV. Counting unstable charges too, 27 of 424 states fell by over 0.1 eV. This record's values include no such further random structures.", "At a charge of −2 and −3, the stage with random starts replaced the search's earlier state, for a gain of under 0.5 eV. That earlier state may not have gone on to any larger supercell or hybrid, where it could be the lower. ", "To scale any error here, 0.1 eV is 4.2% of this crystal's gap in HSE06. The tests and other runs of ours that the methods' notes cite mostly used earlier builds of the programs."], "on r²SCAN+rVV10": ["Aligned by the mean electrostatic potential, HSE06's valence-band top lies 0.28 eV below r²SCAN+rVV10's, and its conduction-band bottom 0.29 eV above r²SCAN+rVV10's, whose gap is 1.80 eV with the supercell's settings. Unless it is said below, a deep level stays put while those edges move, so its depth changes by that edge's shift.", "With r²SCAN+rVV10, VASP also relaxed the states that are stable or nearly so in a larger supercell, of 96 atoms whose images lie 15.1 Å apart, and corrected them likewise. That changed their energies by −0.05 eV at +2, −0.02 eV at 0, −0.07 eV at −1, +0.08 eV at −2 and +0.12 eV at −3. The results include those changes, while the structures and the relaxation that follows a capture are the first cell's. Any other charge takes the change of the nearest one that was repeated. Counting from the valence-band top, the first cell alone gave (0/−2) at 1.68 eV.", "The level (0/−2) takes more than one electron at once (negative U), and there the charge −1 lies 0.17 eV higher. No positive state was found to be stable in the gap (though the crossing (+2/0) lies only 0.09 eV inside the valence band).", "At a charge of 0, it has 4 Se at 2.56 Å, where Ge had 4 Se at 2.37 Å. At a charge of −2, it has 5 Se at 2.58 to 2.72 Å, where Ge had 4 Se at 2.37 Å, and lies 0.4 Å off the site, and one Se atom has moved 1.1 Å towards the defect's site.", "At a charge of +2 it or the atoms near it can rearrange, but the best such structure that was found misses being stable by 0.19 eV where it comes nearest: it has 6 Se at 2.58 to 2.94 Å, where Ge had 4 Se at 2.37 Å, and lies 1.9 Å off the site, and 2 Se atoms have moved 0.9 to 1.0 Å towards the defect's site, and two Se have formed a bond of 2.41 Å.", "Of that relaxation, 0.02 eV is the correction for the cell's size, mostly for the ions' polarisation beyond it. The motion and its forces are only those within the cell. By the forces that set off that motion, the phonons' mean energy is 17 meV, and so the Huang–Rhys factor is 26. That makes the band 0.20 eV wide at half its height in the cold, and 0.36 eV at 300 K. The two states' parabolas cross 0.74 eV up, which is the classical barrier to capture without light. Any error in HSE06's gap passes into these energies. That isn't among the levels above, since the state at a charge of −1 misses being stable by 0.17 eV where it comes nearest. In that state, with one unpaired electron and 66% of the atoms' spin on one Ge and three Se, it has 5 Se at 2.58 to 2.86 Å, where Ge had 4 Se at 2.37 Å, and lies 0.5 Å off the site, and 2 Se atoms have moved 0.6 to 0.8 Å off their sites. Stiff modes rule the phonons' mean energy, so the Huang–Rhys factor is a lower bound. This isn't the light of a transition within Zr's own d or f shells, which wasn't calculated. In our tests of an earlier version of this method in GaN, emission peaks were 0.15 to 0.9 eV too low, or 4 to 26% of its gap.", "Where Zr has a partly filled d or f shell, its levels are less sure, since r²SCAN misplaces such a shell. The search stops at a charge of −3, though the defect may have room for more electrons. So a level may be missing, and the formation energy too high where the Fermi level is high. Runs beyond it were made, but some didn't settle or moved atoms too far out for this cell.", "With the Fermi level at the valence-band top, the formation energy is 2.70 eV at a charge of +1. By these runs that charge is never stable, and in a larger cell the defect may not keep it.", "The chemical potentials rest on energies at 0 K in r²SCAN+rVV10, by our DFT code, of the elements, the host and any competing phases, each relaxed within its symmetry and searched for lower magnetic states in small cells. Those phases were picked from lists of known and predicted crystals by earlier calculations and learned potentials' estimates, so one may have been missed. Unmeasured cells that seem to be only the host with a little of the guest weren't counted.", "The formation energy depends only on the difference between the two chemical potentials, and other pairs may give the same."], "on HSE06": ["Our DFT code then relaxed the perfect cell and six of the defect's structures in HSE06, on the same lattice but without dispersion forces. The perfect cell's atoms moved by up to 0.02 Å, which gained 0.05 eV, and the defect's structures were given the same moves beforehand. The valence-band top and the gap of 2.44 eV are HSE06's by our DFT code for the crystal's own cell, whose atoms were relaxed likewise, but on a k-mesh and with its symmetry kept. That widened the gap by 0.07 eV.", "At each structure's end our DFT code searched for a lower electronic state, with the net spin free. The atoms were held in that search, so it can miss a state that is lower only once they have moved. For the states that count it found none more than 0.03 eV lower.", "With r²SCAN+rVV10, VASP also relaxed the states that are stable or nearly so in a larger supercell, of 96 atoms whose images lie 15.1 Å apart, and corrected them likewise. That changed their energies by −0.05 eV at +2, −0.02 eV at 0, −0.07 eV at −1, +0.08 eV at −2 and +0.12 eV at −3. HSE06 wasn't run in that cell, and its energies at those charges are given the same changes. Any other charge takes the change of the nearest one that was repeated.", "As the Fermi level rises through the gap, the defect's charge goes from 0 to −2. (0/−2) lies 1.81 eV above the valence-band top and 0.63 eV below the conduction-band bottom. It takes more than one electron at once (negative U), and there the charge −1 lies 0.24 eV higher. No positive state was found to be stable in the gap (though the crossing (+2/0) lies only 0.02 eV inside the valence band).", "Counting from the valence-band top, the study from r²SCAN+rVV10's energies, in HSE06's gap of 2.38 eV on r²SCAN's structure, has (0/−2) at 1.72 eV.", "At a charge of 0, it has 4 Se at 2.54 Å, where Ge had 4 Se at 2.36 Å. At a charge of −2, it has 5 Se at 2.57 to 2.68 Å, where Ge had 4 Se at 2.36 Å, and lies 0.4 Å off the site, and one Se atom has moved 1.2 Å towards the defect's site.", "At a charge of +2 it can rearrange, but the best such structure that was found misses being stable by 0.04 eV where it comes nearest: it has 6 Se at 2.56 to 2.93 Å, where Ge had 4 Se at 2.36 Å, and lies 1.9 Å off the site, and 2 Se atoms have moved 0.9 to 1.0 Å towards the defect's site, and two Se have formed a bond of 2.37 Å.", "The defect's own relaxation in HSE06 gained 0.03 eV at +2, 0.03 eV at +1, 0.01 eV at 0, 0.02 eV at −1, 0.03 eV at −2 and 0.03 eV at −3.", "The following capture's numbers are only for information, and aren't settled, since one of its two states isn't counted as stable. At a charge of −2 the defect can capture a hole from the valence-band top, which frees 1.58 eV. By the forces that set off that motion, the phonons' mean energy is 18 meV, and so the Huang–Rhys factor is 25. That makes the band 0.22 eV wide at half its height in the cold, and 0.37 eV at 300 K. The two states' parabolas cross 0.66 eV up, which is the classical barrier to capture without light. Any error in HSE06's gap passes into these energies. This capture is at the level (−1/−2), 1.58 eV above the valence-band top and 0.87 eV below the conduction-band bottom. That isn't among the levels above, since the state at a charge of −1 misses being stable by 0.24 eV where it comes nearest. In that state, with one unpaired electron and 74% of the atoms' spin on one Ge and four Se, it has 5 Se at 2.55 to 2.83 Å, where Ge had 4 Se at 2.36 Å, and lies 0.6 Å off the site, and one Se atom has moved 0.8 Å towards the defect's site.", "Where Zr has a partly filled d or f shell, its levels are less sure, since its starting structures and spins come from semilocal functionals, and a hybrid too can misplace such a shell. The search stops at a charge of −3, though the defect may have room for more electrons. So a level may be missing where the Fermi level is high. Runs beyond it were made, but some didn't settle or moved atoms too far out for this cell.", "HSE06 often makes so wide a gap too narrow, by a few tenths of an eV or, in the widest, by over 2 eV, so levels may lie further from one edge or both than is given, and one just inside the true gap may be missed."], "on DD-RSH-CAM": ["Our DFT code then relaxed the perfect cell and six of the defect's structures in DD-RSH-CAM, on the same lattice but without dispersion forces. The perfect cell's atoms moved by up to 0.02 Å, which gained 0.07 eV, and the defect's structures were given the same moves beforehand. The valence-band top and the gap of 2.85 eV are DD-RSH-CAM's by our DFT code for the crystal's own cell, whose atoms were relaxed likewise, but on a k-mesh and with its symmetry kept. That widened the gap by 0.09 eV. DD-RSH-CAM's share of exact exchange falls from 100% at short range to 14% at long range, which is the inverse of the crystal's electronic permittivity, and is half way between at 0.4 Å.", "At each structure's end our DFT code searched for a lower electronic state, with the net spin free. The atoms were held in that search, so it can miss a state that is lower only once they have moved. For the states that count it found none more than 0.03 eV lower.", "With r²SCAN+rVV10, VASP also relaxed the states that are stable or nearly so in a larger supercell, of 96 atoms whose images lie 15.1 Å apart, and corrected them likewise. That changed their energies by −0.05 eV at +2, −0.02 eV at 0, −0.07 eV at −1, +0.08 eV at −2 and +0.12 eV at −3. DD-RSH-CAM wasn't run in that cell, and its energies at those charges are given the same changes. Any other charge takes the change of the nearest one that was repeated.", "As the Fermi level rises through the gap, the defect's charge goes from +2 to 0, then −2. (+2/0) lies 0.15 eV above the valence-band top and 2.71 eV below the conduction-band bottom. It takes more than one electron at once (negative U), and there the charge +1 lies 1.15 eV higher. (0/−2) lies 2.07 eV above the valence-band top and 0.78 eV below the conduction-band bottom. It takes more than one electron at once (negative U), and there the charge −1 lies 0.25 eV higher.", "Counting from the valence-band top, the study from r²SCAN+rVV10's energies, in HSE06's gap of 2.4 eV, has (0/−2) at 1.72 eV. That puts (0/−2) 0.65 eV below HSE06's conduction-band bottom.", "At a charge of 0, it has 4 Se at 2.53 Å, where Ge had 4 Se at 2.36 Å. At a charge of +2, it has 6 Se at 2.55 to 2.93 Å, where Ge had 4 Se at 2.36 Å, and lies 1.9 Å off the site, and 2 Se atoms have moved 0.9 to 1.0 Å towards the defect's site, and two Se have formed a bond of 2.36 Å. At a charge of −2, it has 5 Se at 2.57 to 2.66 Å, where Ge had 4 Se at 2.36 Å, and lies 0.4 Å off the site, and one Se atom has moved 1.2 Å towards the defect's site.", "The defect's own relaxation in DD-RSH-CAM gained 0.02 eV at +2, 0.03 eV at +1, 0.02 eV at 0, 0.02 eV at −1, 0.03 eV at −2 and 0.04 eV at −3.", "The following capture's numbers are only for information, and aren't settled, since one of its two states isn't counted as stable. At a charge of −2 the defect can capture a hole from the valence-band top, which frees 1.82 eV. Of that relaxation, 0.02 eV is the correction for the cell's size, mostly for the ions' polarisation beyond it. The motion and its forces are only those within the cell. By the forces that set off that motion, the phonons' mean energy is 19 meV, and so the Huang–Rhys factor is 26. That makes the band 0.23 eV wide at half its height in the cold, and 0.38 eV at 300 K. The two states' parabolas cross 0.92 eV up, which is the classical barrier to capture without light. Any error in DD-RSH-CAM's gap passes into these energies. This capture is at the level (−1/−2), 1.82 eV above the valence-band top and 1.03 eV below the conduction-band bottom. That isn't among the levels above, since the state at a charge of −1 misses being stable by 0.25 eV where it comes nearest. In that state, with one unpaired electron and 75% of the atoms' spin on one Ge and four Se, it has 5 Se at 2.55 to 2.83 Å, where Ge had 4 Se at 2.36 Å, and lies 0.6 Å off the site, and one Se atom has moved 0.8 Å towards the defect's site.", "Where Zr has a partly filled d or f shell, its levels are less sure, since its starting structures and spins come from semilocal functionals, and a hybrid too can misplace such a shell. That near the valence-band top, and at so high a charge, (+2/0) may not lie in the gap at all, given the error of the correction for the cell's size. The search stops at a charge of −3, though the defect may have room for more electrons. So a level may be missing where the Fermi level is high. Runs beyond it were made, but some didn't settle or moved atoms too far out for this cell.", "This Zr has no valence electron left to give once the defect's charge is 0, so at +2 the further holes are on the host's atoms."]}, "run_times": ["HSE06 single point, with a search for lower states, in our DFT code, 2 runs (48 atoms): 146 to 258 s each on 8 vCPUs (AMD EPYC, Intel Xeon).", "HSE06 relaxation, with a search for lower states, in our DFT code, 8 runs (48 atoms): 101 to 876 s each on 8 vCPUs (AMD EPYC, Intel Xeon).", "HSE06 band edges of the host in our DFT code (6 atoms): 10 s on 16 vCPUs (AMD EPYC).", "HSE06 relaxation of the host's own cell in our DFT code (6 atoms): 11 s on 8 vCPUs (AMD EPYC).", "HSE06 band edges of the host in our DFT code (6 atoms): 81 s on 8 vCPUs (Intel Xeon).", "DD-RSH-CAM single point, with a search for lower states, in our DFT code, 2 runs (48 atoms): 196 to 1,274 s each on 8 vCPUs (AMD EPYC, Intel Xeon).", "DD-RSH-CAM relaxation, with a search for lower states, in our DFT code, 8 runs (48 atoms): 168 to 1,020 s each on 8 vCPUs (AMD EPYC, Intel Xeon).", "DD-RSH-CAM band edges of the host in our DFT code (6 atoms): 13 s on 16 vCPUs (AMD EPYC).", "DD-RSH-CAM relaxation of the host's own cell in our DFT code (6 atoms): 17 s on 8 vCPUs (AMD EPYC).", "DD-RSH-CAM band edges of the host in our DFT code (6 atoms): 32 s on 8 vCPUs (Intel Xeon).", "HSE06 single point of a reference in our DFT code, 2 runs (2 atoms): 16 to 18 s each on 8 vCPUs (AMD EPYC).", "r²SCAN+rVV10 single point, with a search for lower states, in our DFT code, 3 runs (48 atoms): 47 to 81 s each on 8 vCPUs (AMD EPYC, Intel Xeon).", "r²SCAN+rVV10 single point of a reference in our DFT code, 2 runs (2 atoms): 3 to 15 s each on 8 vCPUs (AMD EPYC, Intel Xeon)."]}